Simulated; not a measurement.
{"property": "capture of carriers at a defect's level", "host": "4H-SiC", "formula": "SiC", "space_group": "P6_3mc", "defect": "Cl on a site of C next to Si on a site of C", "symbol": "Cl_C–Si_C", "level": "(+3/+2)", "lies_on": "the quasi-cubic site of C and the quasi-cubic site of C", "series": ["Capture at the levels of Cl_C–Si_C in 4H-SiC", "Capture at the (+3/+2) level of Cl_C in 4H-SiC, alone and with a neighbouring defect", "Capture at the (+3/+2) level of Si_C in 4H-SiC, alone and with a neighbouring defect"], "method": "Every value is calculated by DFT, and not measured, in our plane-wave PAW DFT code. Each is under its method's name: the screened hybrid HSE06; DD-r²SCAN, which is r²SCAN with a share of 1/ε∞ = 0.151 of unscreened exact exchange; the middle-range hybrid HISS; or plain r²SCAN, whose gap is too narrow. The cell has 160 sites, on r²SCAN's lattice, with a shifted 2×2×2 k-mesh and smooth cutoffs centred on 390 eV (HSE06, DD-r²SCAN, HISS and r²SCAN). Each charge's start came from a search of many sites, shapes and spins in r²SCAN and HSE06, on an earlier build. HSE06 relaxed those starts. To find two states that a downhill path joins, one charge's structure is then given the other charge and relaxed. Each method relaxed both states at those spins, and followed each along the line through the minima, with closed shells kept unpolarised. Lower electronic states were searched for at both minima's structures, and not at the other points. The points take a looser SCF tolerance than the default, which moved a test's energy by under 0.2 meV. Where the carrier leaves its orbital on the defect, the difference of the two curves is extended as a straight line. Levels have Kumagai and Oba's correction (Phys. Rev. B 89, 195205), and count from that method's own band edges. The ions beyond the cell are added, as a second vibration that a point charge displaces, to the relaxation energies, Huang–Rhys factors, light, barriers and cross-sections. Cross-sections follow Alkauskas, Yan and Van de Walle (Phys. Rev. B 90, 075202), on each method's anharmonic curves. All take HSE06's electron–phonon coupling with the bands within 26 meV of the edge, uncorrected for the cell's charge, and a point charge's Sommerfeld factor at HSE06's harmonic mean mass. That analysis is by our own code. There is no spin–orbit coupling, dispersion term, vibrational entropy or narrowing of the gap by vibrations.", "lab_check": {"result": "This kind missed most of the marks that were set before it was compared with measurements. Only its levels passed. The figures are HSE06's, mostly for Si, Ge and GaN, and no gate oxide or silicon nitride was checked.", "levels": "Passed in HSE06 and DD-r²SCAN, and missed in the other two. 55 of 57 were found, and missed by 0.13 eV on average (10% of the gap), and by up to 0.67. DD-r²SCAN's missed by 0.13, HISS's by 0.18 and r²SCAN's by 0.28. Differences within a host missed by 0.14 eV, which is 90% of their mean size, though those over 0.2 eV had the right sign in 93% of pairs. The only three in oxides (Ga₂O₃ and ZnO) were all about 0.4 eV too shallow (34 to 71% of their depth). HSE06's gaps of GaN and AlN are 8% too narrow, and the other hybrids' 5 to 16% too wide. Oxides' gaps may be further off.", "relaxation_energies": "Missed. 20 were too large by 0.17 eV on average (53% of the measured mean), as an offset and not a factor, and the other hybrids' were larger still. In GaN about 0.07 eV of that comes from how the measured ones are defined. Changes within a host were good to 28%, and those over 0.1 eV had the right sign in 96% of pairs. Ten phonon energies were 37% too low, largely as they leave out the ions beyond the cell.", "light": "Missed. All 16 energies were too low, by 0.45 eV on average (17%; DD-r²SCAN's missed by 12% and HISS's by 11%) and by up to 1.3 in ZnO, though changes over 0.2 eV within a host all had the right sign. Ten widths in GaN were within 11% on average, but their order was unreliable.", "cross_sections": "Missed badly. 30 of 44 got a value. The 16 that release under three times their relaxation energy were off by a median factor of 10, and by up to 10⁵. The other 14 were off by a median factor of about 6,000, and by up to 10¹⁰ or more, nearly all too low, as were all 7 at attractive centres.", "barriers": "Missed. The cross-sections' own had a value for only 11, which missed by 0.02 eV on average, or as much as their size. Of the 16 classical barriers on the curves, 8 were under 0.1 eV, and the rest were 0.12 to 2.3 eV. So a high barrier or a small cross-section here doesn't show that the real capture is slow."}, "known_error": "A random sample, of 69 levels of 25 defects, was repeated in HSE06 in a cell about twice as large, at one k-point. In gaps over 2 eV the levels moved by 0.3% of the gap on average, the relaxation energies by 1.5% of their mean and the barriers by 5% of theirs. In narrower gaps those were 1.3%, 7% and 27%, the last mostly in a few cases. Cross-sections typically moved under twofold, but at worst by over 10⁵ (in Ge). By the later, fuller set of those repeats, about one in nine distances between the minima, and one in seven Huang–Rhys factors, moved by 10% or more. Searching 26 crossings in all coordinates changed their barriers by about 20% of their mean, and lowered 5 by over 0.1 eV. In a small cell, VASP's HSE06 repeated 172 sums of the two relaxation energies to 0.3% of their mean in the wider gaps, and to 0.5% in the narrower. In one more it ended in another electronic state, and was 55% higher. A barrier that rests on an extended curve is rough. Searching 61 defects again, with three times the random moves, found a lower state at 7 of their 183 stable charges (4%).", "definitions": "Q is the mass-weighted distance along the straight line from the higher charge's minimum (x = 0) to the lower's (x = 1). A charge's relaxation energy is its energy at the other's structure above its own minimum. Its phonon energy is from the cell's curvature along Q about that minimum, and its Huang–Rhys factor counts the phonons in its relaxation. A barrier on the curves is the least classical energy at which the two states meet, with the carrier at its band's edge. Tunnelling or a crossing off the line can make a real activation energy far lower, and a repulsive centre's field adds to it. Marcus's is (released − λ)²/4λ, for the mean relaxation energy λ, where the two are within twofold. A capture is inverted if it releases more than the final charge's relaxation energy. Light's energies are vertical ones, between the level and that band's edge. They're given where they lie in the gap and both charges keep the carrier on the defect, and don't show that it glows. A width is at half height, for a Gaussian. It takes one vibration along the line for all those in the cell, and so is narrower than they would give wherever soft and stiff ones both take part. A cross-section is for direct capture by many phonons alone, into one final structure, and is the coefficient over √(3kT/m), with the density-of-states mass. It leaves out capture through excited or hydrogen-like states, other vibrations, Auger capture and light, so a real one can be far larger. The carrier is taken to be in its band, though many oxides trap holes by themselves. A host's atom between the sites, with an empty site beside it, has sometimes just swung aside by about 1 Å, with its bonds whole. A small v is a vacancy.", "notes_with_values_in_HSE06_unless_they_name_another_method": ["Some of these results are doubtful; see the notes after them."], "band_gap_eV": {"HSE06": 3.14, "DD-r²SCAN": 3.5, "HISS": 3.68, "r²SCAN": 2.61}, "level_above_valence_band_eV": {"HSE06": 1.9, "DD-r²SCAN": 2.0, "HISS": 2.27, "r²SCAN": 1.42}, "distance_between_the_minima_u½Å": {"HSE06": 1.44, "DD-r²SCAN": 1.57, "HISS": 1.59, "r²SCAN": 1.43}, "longest_move_of_an_atom_Å": {"HSE06": 0.24, "DD-r²SCAN": 0.26, "HISS": 0.27, "r²SCAN": 0.24}, "part_of_each_relaxation_energy_from_ions_beyond_the_cell_eV": 0.09, "states": [{"charge": 3, "net_spin_μB": 0, "structure_in_HSE06": "One Si lies on a 4-fold site of C, with 4 Si at 2.13 to 2.17 Å. One Cl lies on a 4-fold site of C, with 4 Si at 2.24 to 2.38 Å. Those two atoms are 3.16 Å apart.", "relaxation_energy_eV": {"HSE06": 0.58, "DD-r²SCAN": 0.69, "HISS": 0.74, "r²SCAN": 0.57}, "phonon_energy_meV": {"HSE06": 46, "DD-r²SCAN": 48, "HISS": 49, "r²SCAN": 46}, "Huang_Rhys_factor": {"HSE06": 11.0, "DD-r²SCAN": 13.0, "HISS": 14.0, "r²SCAN": 11.0}}, {"charge": 2, "net_spin_μB": 1, "structure_in_HSE06": "One Si lies on a 4-fold site of C, with 4 Si at 2.13 to 2.17 Å. One Cl lies on a 4-fold site of C, with 4 Si at 2.26 to 2.47 Å. Those two atoms are 3.18 Å apart.", "relaxation_energy_eV": {"HSE06": 0.24, "DD-r²SCAN": 0.35, "HISS": 0.35, "r²SCAN": 0.26}, "phonon_energy_meV": {"HSE06": 36, "DD-r²SCAN": 41, "HISS": 43, "r²SCAN": 36}, "Huang_Rhys_factor": {"HSE06": 4.9, "DD-r²SCAN": 7.1, "HISS": 6.9, "r²SCAN": 5.5}}], "electron_capture": {"reaction": "Cl_C–Si_C(+3) + e⁻ → Cl_C–Si_C(+2)", "centre": "attractive", "energy_released_eV": {"HSE06": 1.24, "DD-r²SCAN": 1.5, "HISS": 1.41, "r²SCAN": 1.19}, "barrier_on_the_curves_eV": {"HSE06": "not found, as the level stops moving", "DD-r²SCAN": "not found, as the level stops moving", "HISS": "not found, as the level stops moving", "r²SCAN": "not found, as the level stops moving"}, "Marcus's_barrier_eV": {"DD-r²SCAN": 0.46}, "emitted_light_eV": {"HSE06": 1.0, "DD-r²SCAN": 1.15, "HISS": 1.06, "r²SCAN": 0.93}, "its_width_at_0_K_eV": {"r²SCAN": 0.26}, "absorbed_light_that_frees_the_carrier_eV": {"HSE06": 1.82, "DD-r²SCAN": 2.2, "HISS": 2.15, "r²SCAN": 1.75}, "no_cross_section": "The curves give none."}, "hole_capture": {"reaction": "Cl_C–Si_C(+2) + h⁺ → Cl_C–Si_C(+3)", "centre": "repulsive", "energy_released_eV": {"HSE06": 1.9, "DD-r²SCAN": 2.0, "HISS": 2.27, "r²SCAN": 1.42}, "barrier_rests_on_an_extended_curve_in": "DD-r²SCAN and HISS", "Marcus's_barrier_eV": {"DD-r²SCAN": 1.05}, "emitted_light_eV": {"HSE06": 1.32, "DD-r²SCAN": 1.31, "HISS": 1.54, "r²SCAN": 0.86}, "its_width_at_0_K_eV": {"HSE06": 0.45, "DD-r²SCAN": 0.46, "HISS": 0.48, "r²SCAN": 0.44}, "absorbed_light_that_frees_the_carrier_eV": {"HSE06": 2.14, "DD-r²SCAN": 2.35, "HISS": 2.62, "r²SCAN": 1.68}, "doubts_on_the_cross_section": "In HSE06 the capture releases over three times its relaxation energy, where one vibration gives far too little, and other routes usually take over. A point charge overstates the repulsion of so heavy or weakly screened a carrier.", "direct_multiphonon_cross_section_at_300_K_cm²": {"HSE06": "under 1e-24", "DD-r²SCAN": "under 1e-24", "HISS": "under 1e-24", "r²SCAN": 7.5e-24}, "in_HSE06": {"coupling_eV_per_u½Å": 0.0043, "coupling_taken_at": "Cl_C–Si_C(+3)", "Sommerfeld_factor_at_300_K": 2.2e-05}}, "agreement_between_methods": {"the_level_lies": {"in the gap's upper half": "HSE06, DD-r²SCAN, HISS and r²SCAN"}, "the_electron's_capture_is": {"inverted": "HSE06, DD-r²SCAN, HISS and r²SCAN"}, "the_hole's_capture_is": {"inverted": "HSE06, DD-r²SCAN, HISS and r²SCAN"}, "range_of_λ_among_the_hybrids_as_percent_of_its_mean": 28}, "atoms_in_HSE06": {"orbital_that_takes_the_carrier": "By Löwdin's projections at x = 0.5 and one k-point, which can make like atoms differ, it has 28% on Si6 (mostly p) and 6% on Si7 (mostly p), and 17% on the half of the atoms that is furthest from the defect.", "bonds_and_near_distances_that_change_most_Å_from_+3_to_+2": ["Si6–Cl1 2.241 → 2.469", "Si6–Si11 2.819 → 2.602", "Si6–Si10 2.821 → 2.613", "Si8–Cl1 2.384 → 2.310", "Si7–Cl1 2.296 → 2.262", "C1–Si9 1.902 → 1.874"], "columns": "atom | place at x = 0, in Å from the defect's middle | move to x = 1, in Å | moments at x = 0 and 1, in μB", "nearest_atoms": ["Si1 | -1.58 0.03 -0.01 | 0.00 -0.01 0.01 | 0.00 0.00", "Cl1 | 1.58 -0.03 0.01 | 0.02 0.01 0.00 | 0.00 0.03", "Si2 | -0.15 -1.24 0.92 | 0.03 0.02 -0.01 | 0.00 0.01", "Si3 | -1.55 2.01 0.81 | 0.00 0.00 -0.01 | 0.00 0.00", "Si4 | -1.56 -0.05 -2.16 | 0.00 0.00 0.01 | 0.00 0.00", "Si5 | -3.30 -1.04 0.77 | 0.00 0.00 0.00 | 0.00 0.00", "Si6 | 3.38 -1.09 0.81 | 0.19 -0.12 0.07 | 0.00 0.26", "Si7 | 1.53 2.12 0.83 | -0.01 -0.02 -0.01 | 0.00 0.02", "Si8 | 1.53 -0.03 -2.37 | -0.01 0.01 0.08 | 0.00 0.01", "C1 | 3.08 -2.72 0.05 | -0.02 -0.03 -0.02 | 0.00 0.04", "Si9 | 1.55 -3.64 0.71 | 0.00 0.00 -0.01 | 0.00 0.02", "Si10 | 6.20 -0.93 0.69 | -0.03 -0.01 0.00 | 0.00 0.07", "Si11 | 4.63 -3.61 0.69 | -0.01 0.03 0.00 | 0.00 0.07"]}, "curves_in_HSE06": {"columns": "x | Q in u½Å | the cell's energy in eV above its own minimum, of Cl_C–Si_C(+3) | of Cl_C–Si_C(+2). Brackets mark a point that the curve leaves out, as one charge's electrons are changing their state there or before it, and a dash one that wasn't obtained.", "points": ["-1.88 | -2.70 | 2.651 | 2.827", "-1.45 | -2.09 | 1.441 | 1.642", "-1.01 | -1.45 | 0.633 | 0.849", "-0.52 | -0.75 | 0.157 | 0.369", "0.00 | 0.00 | 0.000 | 0.151", "0.25 | 0.36 | 0.032 | 0.101", "0.50 | 0.72 | 0.126 | 0.057", "0.75 | 1.08 | 0.278 | 0.017", "1.00 | 1.44 | 0.487 | 0.000", "1.75 | 2.51 | 1.443 | 0.239", "2.15 | 3.09 | 2.171 | 0.626", "2.64 | 3.81 | (3.308) | 1.418", "3.15 | 4.53 | (4.756) | 2.615"]}, "host_crystal": {"primitive_cell_Å": ["3.0779 0.0000 0.0000", "-1.5390 2.6655 0.0000", "0.0000 0.0000 10.0772"], "supercell_matrix": [[0, 4, 0], [2, -1, -1], [-5, -2, 0]], "nearest_image_Å": 12.3, "means_over_directions_in_r²SCAN": {"optical_permittivity": 6.64, "static_permittivity": 10.0, "mean_longitudinal_optical_phonon_meV": 121}, "masses_of_one_band_and_valley_in_HSE06": {"electron": {"density_of_states": 0.35, "harmonic_mean": 0.34}, "hole": {"density_of_states": 1.6, "harmonic_mean": 0.68}}}, "notes_on_the_results": {"notes_with_values_in_HSE06_unless_they_name_another_method": ["This Cl_C–Si_C(+2) lies 0.04 eV above the lowest that was found at that charge, which lies on the hexagonal site of C and the quasi-cubic site of C. The level between the two charges' lowest states, which needs a change of site, is at 1.86 eV from the valence band's edge.", "When the lowest Cl_C–Si_C(+2) was given a hole, it relaxed to a state 0.09 eV above the lowest Cl_C–Si_C(+3), which lies on the quasi-cubic site of C and the quasi-cubic site of C.", "In HSE06, DD-r²SCAN, HISS and r²SCAN the level stops moving along the line before it reaches the conduction band. An excited state, which an extended curve may follow, or other motions could still take it there, so this doesn't show that electrons are captured slowly.", "In HSE06, DD-r²SCAN, HISS and r²SCAN the carrier moves to other atoms on the way to the conduction band, and the curves follow it. Its first orbital might still reach the band."]}, "run_times": ["HSE06 relaxation and search for lower electronic states in our DFT code, 4 runs (160 atoms): 19 to 34 s each on one H100.", "HSE06 in our DFT code: both charges' relaxations, the points of both curves, and the searches for lower electronic states (160 atoms): 160 s on one H100.", "HSE06 relaxation of the perfect supercell, and band edges in the primitive cell, in our DFT code (160 atoms): 12 s on one H200.", "HSE06 electron–phonon couplings with the band edges in our DFT code (160 atoms): 95 s on one H100.", "DD-r²SCAN in our DFT code: both charges' relaxations, the points of both curves, and the searches for lower electronic states (160 atoms): 189 s on one H100.", "DD-r²SCAN relaxation of the perfect supercell, and band edges in the primitive cell, in our DFT code (160 atoms): 15 s on one H100.", "HISS in our DFT code: both charges' relaxations, the points of both curves, and the searches for lower electronic states (160 atoms): 188 s on one H100.", "HISS relaxation of the perfect supercell, and band edges in the primitive cell, in our DFT code (160 atoms): 33 s on one H200.", "r²SCAN in our DFT code: both charges' relaxations, the points of both curves, and the searches for lower electronic states (160 atoms): 816 s on 32 vCPUs (AMD EPYC 9755).", "r²SCAN relaxation of the perfect supercell, and band edges in the primitive cell, in our DFT code (160 atoms): 17 s on 32 vCPUs (AMD EPYC)."]}